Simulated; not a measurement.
{"step": "SiI2OH* → SiI2* + OH*", "face": "hexagonal MoSi₂(10-11)", "about": "Part of a network of reactions for the thermal atomic layer deposition of MoSi2 on itself. The slab was cut from the crystal at rev-vdW-DF2's lattice (a = 4.612, c = 6.600 Å), and is 6.8 Å thick, with its lowest 45% of atoms held and Si outermost. In rev-vdW-DF2 it had the lowest surface energy, by only 0.7%, of 24 endings of 6 low-index faces that aren't polar, each in its smallest cell, at chemical potentials midway between those of the film's equilibria with its two neighbouring solids. In rev-vdW-DF2's tests of this slab with Cl, CO and an adatom, a finer k-mesh than the energies' moved an energy of adsorption by up to 0.02 eV (1.5%), a wider cell (where the site was the same) by 0.02 eV (1.3%), and more held layers by 0.03 eV (2.0%), where the percentages are of those energies' mean size. The solid MoSi2 of a cycle's reactions is the usual form, against which this one's static energy is +0.028 eV an atom in rev-vdW-DF2. The film is taken to be this form of the crystal, though it may grow in another, or be amorphous.", "method": "Plane-wave PAW DFT in our DFT code. rev-vdW-DF2 made the structures and vibrations, from starts that learned potentials proposed, and r²SCAN+rVV10, optB88-vdW and RPBE are single points on those structures. optB88-vdW is close kin to rev-vdW-DF2, so their agreement shows little, and RPBE has no dispersion, so it binds large fragments too weakly. A star marks what is adsorbed. Each fragment is alone in its cell on a clean face, where a film that grows is crowded and rough. Energies are electronic, with no zero-point energy unless they say so. The slab is Mo18Si42, with its lowest 27 atoms held, in a cell of 1.07 nm² by 22.5 Å, with a dipole correction. Its k-mesh is 2×2 shifted for structures and 3×3 for energies, which are extrapolated from a Gaussian smearing of 0.2 eV. Each energy had a search for lower electronic states. rev-vdW-DF2's also tested for a magnet, and the other methods have spin only where it found one. Wavenumbers are with the slab held still, so by the reduced mass the stretch of a bond to one of its atoms is too low, by up to about half where that atom is much the lighter. Reactants and products are each at their lowest found, and apart, from runs that aren't among those timed here. Atoms count as bonded within 1.22 times the sum of their covalent radii plus 0.1 Å, and hollows of different stacking aren't told apart.", "search": "The learned potential PET-MAD began 18 scans and 40 guesses with the bonds half made, and refined the lowest, which it also tried at 24 other places. Another learned potential climbed from 32 copies of the lowest tops. DFT tried 1 of the lowest paths, and a lower one may exist. Moves between sites and conformers are taken to be faster than the step. One calculator jumped between all these structures, which is the likely cause of any warning on its trajectory's energy.", "known_errors": ["Against 15 barriers of small molecules on Ru, Rh, Ir and NiAl, derived from measurements (three are those of functionals that match molecular beams, one of them RPBE), the mean absolute error was 0.41 eV (46% of the mean size) in rev-vdW-DF2, 0.50 (55%) in r²SCAN+rVV10, 0.35 (39%) in optB88-vdW and 0.16 (18%) in RPBE. On average rev-vdW-DF2 put the 7 from the gas 0.56 eV (77%) too low, the 5 splittings on the surface 0.29 eV (31%) too low and the 3 recombinations 0.28 eV (22%) too high. In rev-vdW-DF2, 29 differences between them of over 0.2 eV (0.87 on average) were 58% off, and 86% had the right sign. So rev-vdW-DF2 missed our pass mark (0.2 eV and 25%, with differences under 50% off and 85% right in sign). RPBE met it. Trends between faces are barely tested. No measured case had a halogen, a precursor or a large ligand, or was on Mo or a silicide.", "A random 162 steps were searched again on PET-MAD alone, about three times as hard and from another seed. In rev-vdW-DF2 its top was over 0.1 eV lower (about 14% of a typical barrier) in 24, and that much higher in 11. Only 10 of the lower ones were converged saddles that lead to the products, and those were at most 0.5 eV lower.", "As a test of the program alone, VASP made r²SCAN+rVV10 single points on the same structures for 1099 steps of smaller fragments without spin. Its barriers differed from our DFT code's by a mean 0.004 eV (0.6% of their mean size), and by at most 0.03."], "outcome": "The top is a saddle that was converged on DFT's forces, with a negative curvature along its mode. DFT relaxations from its two sides gave the structures before and after it. Those could stop at 0.05 eV/Å, so either may be a shelf and no true minimum.", "top_above_the_reactants_eV": {"rev-vdW-DF2": 0.12, "r²SCAN+rVV10": 0.15, "optB88-vdW": 0.11, "RPBE": 0.11, "range": "0.04 eV, 33% of their mean size (0.04 eV without RPBE)"}, "reaction_energy_eV": {"rev-vdW-DF2": -0.31, "r²SCAN+rVV10": -0.41, "optB88-vdW": -0.36, "RPBE": -0.22, "range": "0.19 eV, 58% of their mean size (0.10 eV without RPBE)", "signs": "agree"}, "rates": {"about": "By transition-state theory, at kT/h over the highest in free energy of the top and the two sides, with no tunnelling, diffusion or count of equivalent paths. Where two fragments meet, a constant is per site, and is to be multiplied by both coverages. The adsorbate's atoms vibrate harmonically on a rigid slab, with imaginary modes and those under 50 cm⁻¹ raised to that, which understates the entropy of what is loosely bound.", "°C": [200, 300, 400], "forward": {"rev-vdW-DF2_zero_point_change_to_the_top_eV": -0.02, "rev-vdW-DF2_prefactor_over_the_top_at_300_°C_per_s": "6.7e+12", "log10_rate_constant_per_s": {"rev-vdW-DF2": [11.7, 12.0, 12.1], "r²SCAN+rVV10": [11.4, 11.7, 11.9], "optB88-vdW": [11.9, 12.1, 12.2], "RPBE": [11.8, 12.0, 12.2], "range": [0.5, 0.4, 0.3], "range_without_RPBE": [0.5, 0.4, 0.3]}}, "backward": {"rev-vdW-DF2_zero_point_change_to_the_top_eV": -0.02, "rev-vdW-DF2_prefactor_over_the_top_at_300_°C_per_s": "7.2e+12", "log10_rate_constant_per_s": {"rev-vdW-DF2": [8.4, 9.2, 9.8], "r²SCAN+rVV10": [7.1, 8.1, 8.8], "optB88-vdW": [8.1, 8.9, 9.5], "RPBE": [9.5, 10.1, 10.6], "range": [2.4, 2.0, 1.8], "range_without_RPBE": [1.3, 1.1, 1.0]}}}, "in_rev-vdW-DF2": {"apart": {"SiI2OH*": "O to 1 Si; Si to 1 Mo and 1 Si", "SiI2*": "I to 1 Si; Si to 1 Mo and 1 Si", "OH*": "O to 1 Mo and 1 Si"}, "along_the_path": {"before": {"eV_against_the_top_on_the_structures_mesh": -0.12, "parting_O1–Si3_Å": 1.85, "bonded": "O to 1 Si; Si to 1 Mo and 1 Si"}, "top": {"eV_against_the_top_on_the_structures_mesh": 0.0, "parting_O1–Si3_Å": 2.31, "bonded": "O to 1 Si; Si to 1 Mo and 2 Si"}, "after": {"eV_against_the_top_on_the_structures_mesh": -0.21, "parting_O1–Si3_Å": 3.32, "bonded": "O to 1 Si; Si to 1 Mo and 1 Si; I to 1 Si"}}, "at_the_top": {"bonds_to_the_slab_Å": {"O1–Si(s)": [1.75], "Si3–Mo(s)": [2.44], "Si3–Si(s)": [2.67, 2.92]}, "own_bonds_Å": {"O1–H2": 0.98, "Si3–I4": 2.49, "Si3–I5": 2.58}, "bader_charge_e": -0.73, "bader_charges_e": {"O1": -1.38, "H2": 0.57, "Si3": 0.88, "I4": -0.43, "I5": -0.37}, "work_function_eV": {"clean": 5.07, "with_it": 4.9}, "d_band_centre_of_the_bonded_atoms_when_clean_eV": -0.1, "largest_move_of_a_slab_atom_Å": 0.27, "wavenumbers_cm-1": "173i 26 33 41 66 74 111 185 210 293 385 396 547 858 3585", "structure_Å": "O1 0.00 0.00 1.24; H2 0.67 -0.41 1.82; Si3 -2.29 -0.26 1.18; I4 -2.75 1.13 3.19; I5 -2.11 -2.57 2.30; Si(s) 0.11 -0.33 -0.48; Mo(s) -2.31 0.37 -1.18; Si(s) -4.59 -1.01 0.05"}}, "notes_on_the_results": {"doubts": ["SiI2* moves an atom of the slab by 0.87 Å, so it doesn't simply lie on the face as that was cut."]}, "run_times": ["a search for a fragment's poses with the learned potential PET-MAD (65 atoms): 595 s on 16 vCPUs (Intel Xeon).", "a search for a step's saddles with the learned potential PET-MAD (65 atoms): 947 s on 16 vCPUs (AMD EPYC).", "rev-vdW-DF2 search for a saddle and its ends in our DFT code, with the learned potential PET-MAD choosing the steps (65 atoms): 287 s on 16 vCPUs (AMD EPYC).", "rev-vdW-DF2 relaxation of a slab in our DFT code (60 atoms): 35 s on 16 vCPUs (Intel Xeon).", "rev-vdW-DF2 single point on a slab in our DFT code, with a search for lower electronic states, 3 runs (60 to 65 atoms): 17 to 407 s each on 16 vCPUs (AMD EPYC, Intel Xeon).", "r²SCAN+rVV10 single point on a slab in our DFT code, with a search for lower electronic states, 2 runs (60 to 65 atoms): 61 to 76 s each on 16 vCPUs (AMD EPYC).", "optB88-vdW single point on a slab in our DFT code, with a search for lower electronic states, 2 runs (60 to 65 atoms): 41 to 101 s each on 16 vCPUs (AMD EPYC, Intel Xeon).", "RPBE single point on a slab in our DFT code, with a search for lower electronic states, 2 runs (60 to 65 atoms): 34 to 46 s each on 16 vCPUs (Intel Xeon).", "searches for saddles and their ends with a learned potential, and not DFT (65 atoms): 31 s on one shared H100.", "rev-vdW-DF2 force constants of an adsorbate by finite differences in our DFT code (65 atoms): 567 s on 16 vCPUs (Intel Xeon)."]}